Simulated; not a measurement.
{"formula": "PtAl3", "space_group": "P2_1/m", "property": "electric field gradients and quadrupole couplings", "method": {"name": "r²SCAN", "program": "dft", "known_error": "These runs use's own PAW data, which differ from the ground state's."}, "notes": ["The gradients are for atoms at rest. Vzz is the tensor's principal value of largest size. A coupling is the size of eQVzz/h, for the isotope's tabulated quadrupole moment Q (Stone, IAEA, INDC(NDS)-0833, 2021). A site's number counts its element's sites in the structure's order.", "Spin–orbit coupling is left out, which can move the gradients at and beside Pt. In our tests it moved some heavy elements' by next to nothing, and Bi's in Bi₂Se₃ by over half.", "We haven't compared a gradient at Pt with measurement, so the known error doesn't cover it."], "caution": "Some of these results are doubtful; see the notes after them.", "structure": {"cell": {"a": 3.795, "b": 7.82, "c": 4.755, "beta": 112.45}, "sites": [["Pt", "2e", 0.2152, 0.25, 0.444], ["Al", "2e", 0.9169, 0.25, 0.8675], ["Al", "4f", 0.3569, 0.5462, 0.7156]], "relaxed_in": "r²SCAN", "starting_structure": "a calculated one from the Alexandria database"}, "values": {"sites": {"Pt": {"Vzz_1e21_V_per_m2": -12.9, "asymmetry": 0.58, "Vzz_axis": "along b"}, "Al1": {"Vzz_1e21_V_per_m2": 4.0, "asymmetry": 0.87, "isotope": "27Al", "quadrupole_coupling_size_MHz": 14.2, "highest_NQR_line_MHz": 3.82}, "Al2": {"Vzz_1e21_V_per_m2": 0.54, "asymmetry": 0.92, "isotope": "27Al", "quadrupole_coupling_size_MHz": 1.92, "highest_NQR_line_MHz": 0.516}}}, "ground_state": {"method": "r²SCAN", "program": "dft", "energy_above_hull_meV_per_atom": 57, "magnetic_order": "none"}, "notes_on_the_results": {"notes": ["By Löwdin's projections in the DFT code, Pt's d orbitals hold 8.99 electrons, and dxy + dx²−y² − (dxz + dyz)/2 − dz² is 0.00, with z along the axis of Vzz. These counts move charge from anions to cations, so they compare only between sites with like neighbours, and to about 0.03 electron. A positive imbalance makes Vzz more positive, but uneven p orbitals, which aren't counted, often outweigh it.", "The gradient at Pt is what is left of large parts that cancel.", "At Al1 and Al2, a coarser mesh of k-points may change the gradient by up to a quarter, or by 0.04 × 10²¹ V/m² where it is small.", "Where the asymmetry is near 1, Vzz's sign and axis say little.", "The remaining notes are on the crystal's structure and ground state.", "Another structure of this formula, one built by analogy with a form of NiAl₃, in space group Pnma, lies 22 meV per atom below the crystal."]}, "run_times": {"this_property": ["r²SCAN single point with electric field gradients (8 atoms, 3,094 k-points): 2.8 min on 4 vCPUs (Intel Xeon).", "r²SCAN single point with electric field gradients on a coarser k-mesh as a check (8 atoms, 1,404 k-points): 78 s on 4 vCPUs (Intel Xeon).", "r²SCAN single point (8 atoms, 700 k-points): 6 s on 16 vCPUs (AMD EPYC).", "Together these used 18 vCPU-minutes."]}}